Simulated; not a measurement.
{"formula": "Pb5ZrTi4O15", "space_group": "Cmm2", "property": "band gap", "method": {"name": "HSE06, without phonons or spin–orbit coupling, but for the values that name the coupling", "program": "dft", "known_error": "In our tests on 25 oxides of early transition metals to which it gave 2 to 4 eV, HSE06 missed the measured gap, mostly an edge of absorption, by 0.4 eV on average, and was usually too wide."}, "notes": ["Whether the gap is direct is left open, since the calculated cell is nearly 5 copies of a smaller one, whose bands it folds together.", "The change that spin–orbit coupling makes to the gap is from HSE06 made self-consistent with it."], "values": {"band_gap_eV": 3.21, "gap_type": null, "least_direct_gap_eV": null, "band_gap_with_spin_orbit_eV": 3.17}, "structure": {"cell": {"a": 5.526, "b": 27.645, "c": 4.381}, "sites": [["Pb", "2a", 0, 0, 0], ["Pb", "4e", 0, 0.2004, -0.0056], ["Pb", "4e", 0, 0.3974, 0.9962], ["Zr", "2b", 0, 0.5, 0.4433], ["Ti", "4e", 0, 0.1025, 0.4478], ["Ti", "4e", 0, 0.2991, 0.4461], ["O", "2b", 0, 0.5, 0.8924], ["O", "4c", 0.25, 0.25, 0.3507], ["O", "4e", 0, 0.103, 0.8459], ["O", "4e", 0, 0.2997, 0.8443], ["O", "8f", 0.2403, 0.0529, 0.3517], ["O", "8f", 0.2484, 0.3485, 0.3477]], "relaxed_in": "r²SCAN", "starting_structure": "a calculated one from the Materials Project"}, "ground_state": {"method": "r²SCAN", "program": "dft", "energy_above_hull_meV_per_atom": 10, "band_gap_eV": 2.3, "band_gap_with_spin_orbit_eV": 2.27, "magnetic_order": "none"}, "run_times": {"this_property": ["HSE06 single point with band energies, 2 runs (25 atoms): 15 s (12 k-points, bands at 1 k-point) and 47 s (30 k-points, bands at 4 k-points) on 16 vCPUs (AMD EPYC).", "HSE06+SOC single point with band energies (25 atoms, 12 k-points, bands at 1 k-point): 90 s on 32 vCPUs (AMD EPYC).", "Together these used 65 vCPU-minutes."]}}